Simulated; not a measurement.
{"formula": "Fe3N2", "space_group": "Pbcm", "property": "band gap", "method": {"name": "HSE06, without phonons or spin–orbit coupling", "program": "dft", "known_error": "In our tests on 44 magnetic insulators of 3d metals, HSE06 missed the measured gap, mostly an edge of absorption, by 0.7 eV on average, and was usually too wide."}, "notes": ["Whether the gap is direct is judged in the zone of the magnetic cell, which is twice as large as the crystal's primitive cell and folds its bands.", "HSE06 can open a false gap in a magnetic chalcogenide, pnictide or intermetallic compound of V, Cr, Fe, Co or Ni that is really a metal, or make a real gap far too wide: in one of our tests three times the measured one.", "The remaining notes are on the crystal's structure and ground state.", "r²SCAN can give a metal moments that are too large, or that the real one lacks, and can choose the wrong order."], "caution": "Some of these results are doubtful; see the notes after them.", "structure": {"cell": {"a": 3.086, "b": 5.709, "c": 12.033}, "sites": [["Fe", "4d", 0.2466, 0.0789, 0.25], ["Fe", "8e", 0.2198, 0.1035, 0.5809], ["N", "4c", 0.745, 0.25, 0], ["N", "4d", 0.2666, 0.4069, 0.25]], "relaxed_in": "r²SCAN", "starting_structure": "a calculated one from the Open Quantum Materials Database"}, "values": {"band_gap_eV": 0.64, "gap_type": "indirect", "least_direct_gap_eV": 0.81}, "ground_state": {"method": "r²SCAN", "program": "dft", "energy_above_hull_meV_per_atom": 155, "band_gap_eV": 0.0, "magnetic_order": "antiferromagnetic"}, "notes_on_the_results": {"notes": ["HSE06's state is the lower of two that were found with the d or f orbitals filled differently, by 12 meV per atom.", "The structure was relaxed as a metal's, since r²SCAN leaves it no gap.", "The remaining notes are on the crystal's structure and ground state.", "The crystal's relaxation began in space group Pnma with 20 atoms in the primitive cell, and didn't keep that symmetry."]}, "run_times": {"this_property": ["HSE06 single point with band energies (40 atoms, 36 k-points, bands at 8 k-points, spin-polarised): 3.0 min on 32 vCPUs (AMD EPYC).", "PBEsol+U single point, 2 runs (40 atoms, 8 k-points, spin-polarised): 25 to 44 s each on 4 vCPUs (AMD EPYC).", "PBEsol+U search for the lowest filling of the orbitals (40 atoms, 8 k-points, spin-polarised, light settings): 5.5 min on 16 vCPUs (AMD EPYC).", "HSE06 single point with band energies, 3 runs (40 atoms, 36 k-points, spin-polarised): from 52 min (bands at 14 k-points) to 54 min (bands at 8 k-points) on 32 vCPUs (AMD EPYC), summing to 2.7 h.", "Together these used 89 vCPU-hours."]}}